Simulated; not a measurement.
{"formula": "KNa2SbSe4", "space_group": "I-42m", "property": "relaxed structure and formation energy", "method": {"name": "r²SCAN+rVV10", "program": "dft", "known_error": "On compounds with a large volume per atom in our tests, it missed measured formation enthalpies by 0.06 eV per atom and volumes by 1.7% on average. Its competing phases and elements may have used any of our builds. Put on one zero, their energies agreed within 0.13 meV per atom in nine of ten, but about one magnetic run in fifty ended in another state."}, "notes": ["A learned potential took the relaxation's first steps, and DFT finished it. No distortion of lower symmetry was looked for, except any that an order of spins or orbitals brings, so the crystal may be unstable against one.", "The values with spin–orbit coupling rest on a further run, with no atom moved. All the others leave it out.", "The hull is built from a list of measured and predicted phases of these elements, in the same method. Most of those were relaxed by a learned potential and then loosely by DFT, which in a few left the potential's cell as it was.", "Our list of phases has no other structure of this formula, so none was compared.", "The gap in r²SCAN+rVV10 is typically 20 to 30% too narrow, by our tests."], "values": {"formation_energy_eV_per_atom": -0.918, "energy_above_hull_meV_per_atom": 13, "cohesive_energy_eV_per_atom": 3.02, "band_gap_eV": 1.77, "gap_is_direct": true, "least_direct_gap_eV": 1.77, "density_g_per_cm3": 3.58, "volume_Å3_per_atom": 30.29, "magnetic_order": "none", "formation_energy_with_spin_orbit_eV_per_atom": -0.916, "band_gap_with_spin_orbit_eV": 1.73, "least_direct_gap_with_spin_orbit_eV": 1.73, "dimensions_of_bonding": 3, "is_polar": false, "nearest_neighbours_Å": {"Sb–Se": 2.49, "Na–Se": 2.85, "K–Se": 3.51}, "neighbours": {"K": "8 Se (4 at 3.51 and 4 at 3.57 Å) [KSe₈ triangular dodecahedron]", "Na": "4 Se at 2.85 Å [NaSe₄, with angles of 94 and 150°]", "Sb": "4 Se at 2.49 Å [SbSe₄ tetrahedron]", "Se": "1 Sb at 2.49 Å, 2 Na at 2.85 Å and 2 K at 3.51 and 3.57 Å"}, "lowest_mixture_of_other_formulas": [{"formula": "Na3SbSe4", "space_group": "I-43m", "share_of_atoms": 0.5, "formation_energy_eV_per_atom": -0.875, "structure_is_from": "the Materials Project"}, {"formula": "K2NaSbSe4", "space_group": "I-42m", "share_of_atoms": 0.5, "formation_energy_eV_per_atom": -0.987, "structure_is_by_analogy": true}], "energy_above_that_mixture_meV_per_atom": 13}, "structure": {"cell": {"a": 7.592, "c": 8.41}, "sites": [["K", "2a", 0, 0, 0], ["Na", "4d", 0, 0.5, 0.25], ["Sb", "2b", 0, 0, 0.5], ["Se", "8i", 0.1928, 0.1928, 0.3364]], "relaxed_in": "r²SCAN+rVV10", "before_relaxation": {"source": "a calculated one from the Alexandria database", "space_group": "I-42m", "cell": {"a": 7.707, "c": 8.755}, "sites": [["K", "2a", 0, 0, 0], ["Na", "4d", 0, 0.5, 0.25], ["Sb", "2b", 0, 0, 0.5], ["Se", "8i", 0.1908, 0.1908, 0.3382]]}}, "notes_on_the_results": {"notes": ["Through its 4 Se, Na shares corners with 4 Na (Na–Se–Na 141°) and 4 Sb. Through its 4 Se, Sb shares corners with 8 Na. That count leaves out K.", "The formation energy is relative to bcc K, bcc Na, rhombohedral Sb and trigonal Se.", "The relaxed crystal is itself among the listed phases, one from Alexandria.", "No moments survive from a start with parallel spins.", "The band gap is direct, at the zone-boundary point k = (0, 0, 1). Here k is in the reciprocal axes of the conventional cell."]}, "run_times": {"relaxation_and_ground_state": ["The learned potential PET-MAD, first guess at the structure, which DFT may not use (8 atoms): 11 s on 4 vCPUs (Intel Xeon).", "r²SCAN+rVV10 single point, 3 runs (8 atoms): from 8 s (3×3×3 k-mesh) to 27 s (192 k-points) on 4 vCPUs (Intel Xeon), summing to 44 s.", "r²SCAN+rVV10 relaxation (8 atoms, 45 k-points, 4 steps): 10 s on 4 vCPUs (Intel Xeon 6975P-C).", "r²SCAN+rVV10 single point with band energies, 2 runs (8 atoms, 45 k-points): 15 s (bands at 3 k-points) and 17 s (bands at 34 k-points) on 4 vCPUs.", "r²SCAN+rVV10+SOC single point with band energies (8 atoms, 3×3×3 k-mesh, bands at 8 k-points): 10 s on 16 vCPUs (AMD EPYC).", "Together these used 9.1 vCPU-minutes."]}}